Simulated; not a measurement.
{"formula": "CaF2", "space_group": "Fm-3m", "property": "quasiparticle band gap", "method": {"name": "G₀W₀ from r²SCAN, without phonons or spin–orbit coupling", "program": "dft", "known_error": "In our tests on 11 crystals to which it gave over 7 eV, G₀W₀ from r²SCAN missed the measured band gap by 0.45 eV on average and by up to 0.9, and was too wide in all five oxides and too narrow in three of four fluorides."}, "notes": ["Excitons absorb light below this gap: in our calculations on halides by 0.1 eV in a network with a narrow gap, as in PbI₂, and by 0.5 to 2.3 eV where the gap is wide or the complexes are separate, as in NaCl, LiF and Cs₂TiBr₆.", "The DFT code gives the quasiparticle levels, and our own scripts extrapolate them in plane waves and k-points and interpolate them onto a denser mesh of k-points."], "caution": "The crystal's structure or ground state is in some doubt; see the notes after the results.", "values": {"band_gap_eV": 11.55, "gap_type": "indirect", "valence_top_at": "X", "conduction_bottom_at": "Γ", "least_direct_gap_eV": 11.84, "least_direct_gap_at": "Γ", "numerical_error_eV": 0.09, "quasiparticle_weight_at_valence_top": 0.81, "quasiparticle_weight_at_conduction_bottom": 0.89, "gap_between_the_same_states_in_r²SCAN_eV": 8.03, "gap_between_the_same_states_with_bare_exchange_eV": 19.3}, "measured": ["The measured band gap is 12.1 eV, at an unstated temperature, taken here to be of the form with space group Fm-3m (quoted by Osanloo et al., Nature Communications, 2021).", "Another published value of the band gap is 11.8 ± 0.1 eV, at 298 K, by two-photon excitation, on a single crystal, taken here to be of the form with space group Fm-3m (quoted by Rodnyi, Physics of the Solid State, 2024).", "The measured least direct gap is 12.1 eV, at an unstated temperature, by ultraviolet reflectance (quoted by Cadelano and Cappellini, arXiv:1107.5962, 2011).", "A measured gap includes the effects of vibrations and of spin–orbit coupling, which usually narrow it, and an optical one is lower again by the exciton's binding. Where the gap is indirect, a value that isn't said to be direct or indirect may be the lowest direct gap.", "Measured: band gap 12.1 eV (bulk).", "Measured: band gap 12.0 eV.", "Measured: band gap 12.5 eV.", "Measured: smallest direct gap 12.1 eV (far-UV reflectance)."], "structure": {"cell": {"a": 5.439}, "sites": [["Ca", "4a", 0, 0, 0], ["F", "8c", 0.25, 0.25, 0.25]], "relaxed_in": "r²SCAN", "starting_structure": "a measured one from the Crystallography Open Database"}, "ground_state": {"method": "r²SCAN", "program": "dft", "energy_above_hull_meV_per_atom": 0, "band_gap_eV": 8.03, "magnetic_order": "none"}, "notes_on_the_results": {"notes": ["On 128 k-points, with the screening and the empty bands cut off at 100 eV, G₀W₀'s gap is an unconverged 10.75 eV. Extrapolating the mesh, from 64 and 128 points, changes that by −0.01 eV. Extrapolating the basis, by runs with harder PAW files and cutoffs of up to 600 eV on a coarser mesh, changes it by +0.81 eV. The numerical error is about ±0.09 eV, mostly from the basis.", "The remaining notes are on the crystal's structure and ground state.", "Only estimates put some other structures of this formula higher, so one may still be lower. They rest partly on a stored DFT result in the DFT code's r²SCAN+rVV10, shifted by a fit to the scale of the DFT code's r²SCAN, and partly on a structure that a learned potential relaxed, and DFT didn't."]}, "run_times": {"this_property": ["G₀W₀@r²SCAN quasiparticle energies with their ground state, 6 runs (3 atoms): from 6 s (2×2×2 k-mesh, 103 bands, 100 eV screening cutoff) to 7.0 min (2×2×2 k-mesh, 1,354 bands, 600 eV screening cutoff) on 4 vCPUs (Intel Xeon), summing to 8.5 min.", "r²SCAN single point with band energies (3 atoms, 6×6×6 k-mesh, bands at 9 k-points): 2 s on 4 vCPUs (Intel Xeon).", "Together these used 34 vCPU-minutes."]}}